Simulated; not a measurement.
{"formula": "K3SrMn2Cl9", "space_group": "P-3m1", "property": "relaxed structure and formation energy", "method": {"name": "r²SCAN+U+rVV10 (U = 1.7 eV on Mn)", "program": "dft", "known_error": "On oxides and halides with a U in our tests, it missed measured formation enthalpies by 0.03 eV per atom and volumes by 2% on average. Its competing phases and elements may have used any of our builds. Put on one zero, their energies agreed within 0.13 meV per atom in nine of ten, but about one magnetic run in fifty ended in another state."}, "notes": ["A learned potential took the relaxation's first steps, and DFT finished it. No distortion of lower symmetry was looked for, except any that an order of spins or orbitals brings, so the crystal may be unstable against one.", "The hull is built from a list of measured and predicted phases of these elements, in the same method. Most of those were relaxed by a learned potential and then loosely by DFT, which in a few left the potential's cell as it was.", "The energies of the metals with a U, and of O₂, F₂ and Cl₂, each have a shift that is fitted to measured formation enthalpies.", "A label such as K1 counts that element's sites, in the structure's order.", "The formation energy is relative to bcc K, fcc Sr (ferromagnetic in r²SCAN+rVV10, unlike the real metal; the moments lower that metal by about 8 meV per Sr atom), Mn's fitted energy and Cl₂'s fitted energy.", "Our list of phases has no other structure of this formula, so none was compared.", "In our tests on five chlorides and bromides, the gap in r²SCAN with a U was up to 1.5 eV too narrow.", "r²SCAN+U+rVV10 can choose the wrong magnetic order, or give one to a crystal that really has none."], "structure": {"cell": {"a": 7.21, "c": 9.399}, "sites": [["K", "1a", 0, 0, 0], ["K", "2d", "1/3", "2/3", 0.2714], ["Sr", "1b", 0, 0, 0.5], ["Mn", "2d", "1/3", "2/3", 0.8421], ["Cl", "3e", 0.5, 0, 0], ["Cl", "6i", 0.1701, 0.8299, 0.6942]], "relaxed_in": "r²SCAN+U+rVV10 (U = 1.7 eV on Mn)", "before_relaxation": {"source": "a calculated one from the Alexandria database", "space_group": "P-3m1", "cell": {"a": 7.312, "c": 9.516}, "sites": [["K", "1a", 0, 0, 0], ["K", "2d", "1/3", "2/3", 0.2646], ["Sr", "1b", 0, 0, 0.5], ["Mn", "2d", "1/3", "2/3", 0.8389], ["Cl", "3e", 0.5, 0, 0], ["Cl", "6i", 0.1711, 0.8289, 0.694]]}}, "values": {"formation_energy_eV_per_atom": -2.083, "energy_above_hull_meV_per_atom": 70, "band_gap_eV": 4.7, "gap_is_direct": false, "least_direct_gap_eV": 4.71, "density_g_per_cm3": 2.49, "volume_Å3_per_atom": 28.21, "magnetic_order": "antiferromagnetic", "kind_of_order_is_decided_in_this_method": true, "net_moment_μB_per_formula_unit": 0.0, "dimensions_of_bonding": 3, "is_polar": false, "nearest_neighbours_Å": {"Mn–Cl": 2.47, "Sr–Cl": 2.8, "K–Cl": 3.29}, "neighbours": {"K1": "12 Cl (6 at 3.57 and 6 at 3.61 Å) [KCl₁₂ cuboctahedron]", "K2": "9 Cl (3 at 3.29 and 6 at 3.62 Å)", "Sr": "6 Cl at 2.80 Å [SrCl₆ octahedron, angles 82 to 98°]", "Mn": "6 Cl (3 at 2.47 and 3 at 2.56 Å) [MnCl₆ octahedron]", "Cl1": "2 Mn at 2.56 Å (180° apart) and 4 K (2 at 3.29 and 2 at 3.61 Å)", "Cl2": "1 Mn at 2.47 Å, 1 Sr at 2.80 Å and 3 K (1 at 3.57 and 2 at 3.62 Å)"}, "lowest_mixture_of_other_formulas": [{"formula": "KMnCl3", "space_group": "Pnma", "share_of_atoms": 0.611, "formation_energy_eV_per_atom": -1.919, "structure_is_from": "the Materials Project"}, {"formula": "KSr2Cl5", "space_group": "P2_1/c", "share_of_atoms": 0.267, "formation_energy_eV_per_atom": -2.715, "structure_is_from": "the Materials Project"}, {"formula": "K4MnCl6", "space_group": "R-3c", "share_of_atoms": 0.122, "formation_energy_eV_per_atom": -2.097, "structure_is_by_analogy": true}], "energy_above_that_mixture_meV_per_atom": 70}, "notes_on_the_results": {"notes": ["Through its 6 Cl, Sr shares corners with 6 Mn. Through its 6 Cl, Mn shares corners with 3 Sr and 3 Mn (Mn–Cl–Mn 180°). That count leaves out K.", "Occupations of the d shells' natural orbitals, out of 1 for each spin, with U = 1.7 eV on Mn: Mn, majority 1.00 × 3, 0.99 × 2 and minority 0.10 × 2, 0.03 × 3.", "The band gap is indirect, from A to Γ. The least direct gap lies at Γ."]}, "run_times": {"relaxation_and_ground_state": ["The learned potential PET-OMat, first guess at the structure, which DFT may not use (15 atoms): 14 s on 4 vCPUs (Intel Xeon).", "r²SCAN+U+rVV10 single point, 7 runs (spin-polarised): from 11 s (15 atoms, 18 k-points, light settings) to 19 s (30 atoms, 9 k-points, light settings) on 4 vCPUs (Intel Xeon), summing to 1.7 min.", "r²SCAN+U+rVV10 single point, 4 runs (30 atoms, spin-polarised, light settings): from 10 s to 16 s (both of those: 18 k-points) on 16 vCPUs (Intel Xeon), summing to 53 s.", "r²SCAN+U+rVV10 relaxation, 3 runs (15 atoms, spin-polarised): from 12 s (36 k-points, 6 steps) to 14 s (100 k-points, 4 steps) on 16 vCPUs, summing to 40 s.", "r²SCAN+U+rVV10 single point with band energies, 2 runs (15 atoms, 100 k-points, spin-polarised): 14 s (bands at 6 k-points) and 21 s (bands at 24 k-points) on 16 vCPUs (Intel Xeon).", "Together these used 42 vCPU-minutes."]}}